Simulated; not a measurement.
{"formula": "CsF", "space_group": "Fm-3m", "property": "the electronic and static permittivities, Born charges and optical vibrations at Γ", "method": {"name": "the dielectric response, starting from the crystal as relaxed in r²SCAN0", "program": "our DFT code", "run_in": "r²SCAN0", "as_run": ["Our DFT code calculated the response to a field and the vibrations at Γ by perturbation theory in r²SCAN0, for the relaxed crystal."], "by_quantity": ["birefringence: r²SCAN0, of the electrons alone, at long wavelengths; in size", "refractive index: r²SCAN0, of the electrons alone, at long wavelengths"], "in_general": "Perturbation theory gives the electronic permittivity and, except in most magnets, the Born charges. Where it can't take the ground state's functional, another stands in. Harmonic vibrations give the ions' part. Against measurements, r²SCAN's electronic permittivity was typically 5% off (HSE06's 2%), at worst 31% high or 66% low, and the top frequency 3%. Across 120 crystals, r²SCAN's static permittivity was typically 4% off below 20, and 21% above. Our DFT code gives the electrons' response and force constants. A repeat uses VASP. Our own scripts take slopes where runs give only forces or Berry phases, impose symmetry and sum rules, find the modes, and apply Gonze and Lee's formulas."}, "notes": ["Our DFT code calculated the response to a field and the vibrations at Γ by perturbation theory in r²SCAN0, for the relaxed crystal."], "structure": {"cell": {"a": 5.985}, "sites": [["Cs", "4a", 0, 0, 0], ["F", "4b", 0.5, 0.5, 0.5]], "relaxed_in": "r²SCAN0", "starting_structure": "a measured one from the Crystallography Open Database"}, "values": {"electronic_permittivity": 2.2, "static_permittivity": 8.0, "refractive_index": 1.482, "birefringence": 0, "lowest_optical_vibration_at_Γ_in_cm⁻¹": 127, "highest_vibration_at_Γ_without_the_longitudinal_shift_in_cm⁻¹": 127, "highest_vibration_at_Γ_with_the_longitudinal_shift_in_cm⁻¹": 243}, "notes_on_the_results": {"notes": ["Electronic permittivity ε∞, with the ions held: 2.20. Well below the gap and above the vibrations, the mean gives a refractive index of 1.482.", "Born charges in e, as means over directions: Cs +1.31, F −1.31.", "Static permittivity, with the ions free and the cell held: 8.05. The ions' part comes from the vibration at 127 cm⁻¹, whose kinetic energy is 87% F and 13% Cs.", "Optical vibrations at Γ, without the longitudinal shift, in cm⁻¹: 127* (×3). Those marked * are infrared-active. With the field that a long polar wave brings, the highest frequency in any direction is 243 cm⁻¹."]}, "run_times": {"this_calculation": ["Our DFT code, r²SCAN0 DFPT Γ-point phonons with their ground state (2 atoms, 6×6×6 k-mesh): 53 s on 16 vCPUs (Intel Xeon).", "Our DFT code, r²SCAN0 single point (2 atoms, 4×4×4 k-mesh): 3 s on 16 vCPUs (Intel Xeon).", "Our DFT code, r²SCAN0 DFPT permittivity and Born charges with their ground state (2 atoms, 4×4×4 k-mesh): 11 s on 16 vCPUs (Intel Xeon).", "Together these used 18 vCPU-minutes."]}}